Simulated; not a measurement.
{"formula": "K2Cu2HfSe4", "space_group": "C2/m", "property": "electric field gradients and quadrupole couplings", "method": {"name": "r²SCAN", "program": "dft", "known_error": "In our tests on 74 crystals, 83 quadrupole couplings of various elements lay typically 10% from the measured ones, and within 25% four times in five, though small ones can be far off."}, "notes": ["The gradients are for atoms at rest. Vzz is the tensor's principal value of largest size. A coupling is the size of eQVzz/h, for the isotope's tabulated quadrupole moment Q (Stone, IAEA, INDC(NDS)-0833, 2021). A site's number counts its element's sites in the structure's order.", "Spin–orbit coupling is left out, which can move the gradients at and beside Hf. In our tests it moved some heavy elements' by next to nothing, and Bi's in Bi₂Se₃ by over half.", "The remaining notes are on the crystal's structure and ground state.", "r²SCAN puts Cu's and Ag's filled d levels too high, so such a compound's gap is typically 0.6 to 1.1 eV too narrow, and can close."], "values": {"sites": {"K": {"Vzz_1e21_V_per_m2": -1.22, "asymmetry": 0.03, "isotope": "39K", "quadrupole_coupling_size_MHz": 1.78, "highest_NQR_line_MHz": 0.89}, "Cu": {"Vzz_1e21_V_per_m2": 1.4, "asymmetry": 0.78, "Vzz_axis": "at 25° to its shortest bond (to Se)", "isotope": "63Cu", "quadrupole_coupling_size_MHz": 7.45, "highest_NQR_line_MHz": 4.08}, "Hf": {"Vzz_1e21_V_per_m2": -9.51, "asymmetry": 0.39, "isotope": "177Hf", "quadrupole_coupling_size_MHz": 775, "highest_NQR_line_MHz": 163}, "Se1": {"Vzz_1e21_V_per_m2": 7.54, "asymmetry": 0.43}, "Se2": {"Vzz_1e21_V_per_m2": -3.74, "asymmetry": 0.05}}}, "structure": {"cell": {"a": 14.486, "b": 3.936, "c": 7.763, "beta": 109.32}, "sites": [["K", "4i", 0.136, 0, 0.5659], ["Cu", "4i", 0.3156, 0, 0.0124], ["Hf", "2a", 0, 0, 0], ["Se", "4i", 0.1942, 0, 0.1828], ["Se", "4i", 0.4823, 0, 0.228]], "relaxed_in": "r²SCAN", "starting_structure": "a calculated one from the Alexandria database"}, "ground_state": {"method": "r²SCAN", "program": "dft", "energy_above_hull_meV_per_atom": 1, "magnetic_order": "none"}, "notes_on_the_results": {"notes": ["By Löwdin's projections, Cu's d orbitals hold 9.82 electrons, and dxy + dx²−y² − (dxz + dyz)/2 − dz² is +0.02, with z along the axis of Vzz. These counts move charge from anions to cations, so they compare only between sites with like neighbours, and to about 0.03 electron. A positive imbalance makes Vzz more positive, but uneven p orbitals, which aren't counted, often outweigh it."]}, "run_times": {"this_property": ["r²SCAN single point with electric field gradients (9 atoms, 200 k-points): 26 s on 4 vCPUs (Intel Xeon).", "r²SCAN single point (9 atoms, 200 k-points): 36 s on 4 vCPUs (Intel Xeon).", "Together these used 4.1 vCPU-minutes."]}}